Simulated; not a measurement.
{"formula": "ZrFeGa", "space_group": "Imma", "property": "magnetocrystalline anisotropy and orbital moments", "method": {"name": "r²SCAN with spin–orbit coupling, in the projected form, by second variation, summed by tetrahedra, without the spins' canting", "program": "dft", "known_error": "On 20 ferromagnetic metals in our tests, given their measured structures and orders, it had the measured easy direction for 16 and the anisotropy constant within a factor of two for 10, but another order can reverse its sign. r²SCAN has no unique form for spins that can tilt. On 60 random magnets with small cells, in the DFT code but with smearing, older PAW data and coarser k-meshes, the spin–orbit part in its multicollinear form, which we trust less, differed from the projected form's by a median of 21%, and had the other sign for 6."}, "notes": ["The anisotropy field is 2K/M, the magnetic hardness is √(K/μ₀M²), and the bound on the energy product is for a coercivity as large as that field.", "The anisotropy is for 0 K, and includes the dipolar energy. We haven't tested the orbital moments against measurements.", "The remaining notes are on the crystal's structure and ground state.", "r²SCAN puts the magnetic metals Cr, Fe and Co too low in energy beside many of their compounds, so one that has been made can seem unstable, most of all where that element is among its competing phases.", "r²SCAN can give a metal moments that are too large, or that the real one lacks, and can choose the wrong order."], "structure": {"cell": {"a": 5.079, "b": 5.23, "c": 7.173}, "sites": [["Zr", "4e", 0, 0.25, 0.6196], ["Fe", "4c", 0.25, 0.25, 0.25], ["Ga", "4a", 0, 0, 0]], "relaxed_in": "r²SCAN", "starting_structure": "a calculated one from the Alexandria database"}, "values": {"anisotropy_constant_MJ_per_m3": 0.085, "anisotropy_energy_meV_per_magnetic_atom": 0.025, "easy_axis": "b", "hard_axis": "c", "direction_is_clear_of_the_k_point_error": true, "anisotropy_field_T": 0.61, "magnetic_hardness_parameter": 0.93, "bound_on_the_energy_product_kJ_per_m3": 25, "spin_magnetisation_T": 0.35, "orbital_moments_μB": {"spins along b": {"Zr": -0.024, "Fe": 0.06, "Ga": -0.002}, "spins along a": {"Zr": -0.026, "Fe": 0.074, "Ga": -0.002}}}, "ground_state": {"method": "r²SCAN", "program": "dft", "energy_above_hull_meV_per_atom": 68, "magnetic_order": "ferrimagnetic"}, "notes_on_the_results": {"notes": ["Spin–orbit coupling is added to the collinear state by second variation. In r²SCAN the spin moments within atomic spheres are Zr −0.54, Fe 2.45, Ga −0.03 μB. The magnetic atoms are taken to be those of Fe.", "The easiest direction is b. Spins along a cost 0.0254 meV per magnetic atom more, and along c, the hardest, 0.2465. The barrier between the first two is K = 0.085 MJ/m³, to within about 0.018 from the k-points and how they are summed.", "In meV per magnetic atom, the energy along a less that along b is made of +0.090 from spin–orbit coupling in second variation with smearing, −0.008 from removing the smearing and −0.056 from the dipolar fields between the atoms (without a sample's shape). Half the change in each element's spin–orbit energy is Zr +0.043, Fe +0.080, Ga −0.035. That splits what two elements cause together equally between them, and would add up to the first part if second order were exact.", "Orbital moments are means over a site's atoms, projected on orthogonalised (Löwdin) atomic orbitals, in second variation, and positive where parallel to the atom's spin.", "The dipolar part is summed over the spin density of the run without spin–orbit coupling. It leaves out each atom's field on itself, taking an atom to be all the points that lie nearest to it. With touching spheres as the atoms, it would be −0.055 meV per magnetic atom, in place of −0.056.", "In its projected form, r²SCAN sees the spin density only along the direction that is being tested, so a tilt of the spins away from that direction has no exchange field. Symmetry lets the spins cant when they lie along some of these directions. The projected form leaves out the energy of that canting, which can exceed the whole anisotropy, and reverse its sign.", "The finest k-mesh has 3,456 points. The directions' energies are summed on it by tetrahedra, which have no smearing but converge more slowly with the k-mesh. The density, the spin and orbital moments and the elements' shares have a Gaussian smearing of 0.1 eV. The PAW data and the cutoff, of 561 eV, are the defaults of the DFT code."]}, "run_times": {"this_property": ["r²SCAN single point (6 atoms, 432 k-points, spin-polarised): 13 s on 4 vCPUs (Intel Xeon).", "NumPy and SciPy, dipolar sum over the spin density: 2 s on 4 vCPUs (Intel Xeon).", "r²SCAN single point with force-theorem magnetic anisotropy, continued from the converged state (6 atoms, 432 k-points, 3,456-point k-mesh for the non-self-consistent bands, spin-polarised): 1.7 min on 4 vCPUs (Intel Xeon).", "Together these used 7.7 vCPU-minutes."]}}